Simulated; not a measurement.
{"formula": "MnFe", "space_group": "P4/mmm", "property": "magnetic ground state among collinear orders", "method": {"name": "r²SCAN", "program": "dft", "known_error": "On metals of V to Ni other than oxides and halides in our tests, it told rightly whether a magnet has a net moment or is an antiferromagnet in 82 of 96, made strong magnets' net moments 14% too large on average, and gave moments to 13 of 22 that have no magnetic order. Its competing phases and elements may have used any of our builds. Put on one zero, their energies agreed within 0.13 meV per atom in nine of ten, but about one magnetic run in fifty ended in another state."}, "notes": ["The moments are spins alone, and a site's is that within a sphere whose radius is about 0.4 of its atom's shortest bond.", "Moments that are too large can reverse the polarisation's sign, as they do in iron.", "r²SCAN puts the magnetic metals Cr, Fe and Co too low in energy beside many of their compounds, so one that has been made can seem unstable, most of all where that element is among its competing phases.", "In our tests r²SCAN made most magnetic metals' net moments too large, a few by over half. A weak moment can be several times too large, and even a large one may not be real.", "r²SCAN's large moments on Mn made several metals' volumes over 5% too large in our tests."], "caution": "Some of these results are doubtful; see the notes after them.", "structure": {"cell": {"a": 2.505, "c": 4.043}, "sites": [["Mn", "1a", 0, 0, 0], ["Fe", "1d", 0.5, 0.5, 0.5]], "relaxed_in": "r²SCAN", "starting_structure": "a calculated one from the Alexandria database"}, "values": {"magnetic_order": "ferrimagnetic", "kind_of_order_is_decided_in_this_method": true, "net_moment_μB_per_formula_unit": 2.5, "magnetisation_T": 1.15, "site_moments_μB": {"Mn": [3.34, -3.5], "Fe": 2.72}, "spin_polarisation_at_fermi_level_percent": -29, "list_of_orders": [{"order": "the ground state's order (spins opposed in all of the Mn–Mn pairs at 2.50 Å, none of the Fe–Fe pairs at 2.50 Å, half of the Fe–Mn pairs at 2.69 Å and all of the Mn–Mn pairs at 4.04 Å)", "energy_meV_per_magnetic_atom": -162}, {"order": "spins opposed in all of the Mn–Mn pairs at 2.50 Å, none of the Fe–Fe pairs at 2.50 Å, half of the Fe–Mn pairs at 2.69 Å and none of the Mn–Mn pairs at 4.04 Å", "energy_meV_per_magnetic_atom": -128}, {"order": "spins opposed in none of the Mn–Mn pairs at 2.50 Å, none of the Fe–Fe pairs at 2.50 Å, half of the Fe–Mn pairs at 2.69 Å and all of the Mn–Mn pairs at 4.04 Å", "energy_meV_per_magnetic_atom": -57}, {"order": "parallel spins", "energy_meV_per_magnetic_atom": 0}, {"order": "Fe opposed to Mn (spins opposed in none of the Mn–Mn pairs at 2.50 Å, none of the Fe–Fe pairs at 2.50 Å, all of the Fe–Mn pairs at 2.69 Å and none of the Mn–Mn pairs at 4.04 Å)", "energy_meV_per_magnetic_atom": 41}]}, "ground_state": {"method": "r²SCAN", "program": "dft", "energy_above_hull_meV_per_atom": 62}, "notes_on_the_results": {"notes": ["By their coarse meshes of k-points, the list's energies can be several meV off.", "The polarisation is averaged over about 0.1 eV, and is negative since it favours the minority spin.", "Spins are opposed in all of the Mn–Mn pairs at 2.50 Å and in half of the Fe–Mn pairs at 2.69 Å.", "This is the lowest state found from 25 collinear starts. The list's distances and energies, per Mn or Fe atom, are from rougher runs with fewer k-points, on one structure close to the final one. With the two compared states relaxed and with the full k-points, this state lies 117 meV per Mn or Fe atom below parallel spins. The list leaves out further states, from +29 up."]}}